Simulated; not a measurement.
{"formula": "MgZr3PdPt2Al2", "space_group": "Amm2", "property": "surface energy and work function", "of": {"face": "(1 3 1)", "terminations": ["2 Pt, with 2 Zr at 0.22 Å beneath it as cut", "PdAl, with Zr at 0.42 Å beneath it as cut"]}, "method": {"name": "r²SCAN on a slab", "program": "dft", "known_error": "In our r²SCAN tests, work functions were 0.2 eV too low on average and up to 0.7 (37 faces of 16 crystals), and five elements' mean surface energies within 21% of measurement; compounds' are untested."}, "notes": ["The surface stress is rough: in our test on one face of a metal, it went from 0.8 to 1.9 N/m with the mesh and the thickness.", "The slab's two sides differ, so its energy and stress are their means, and any pair of numbers is in the order of the terminations.", "The slab is bare and stoichiometric. A learned potential (PET-OMat) chose its cut and starting positions, from which r²SCAN relaxed it, with its middle held. A reconstruction may have been missed, and no other thickness was tried.", "The values leave out spin–orbit coupling."], "structure": {"cell": {"a": 3.593, "b": 12.532, "c": 7.24}, "sites": [["Mg", "2a", 0, 0, 0], ["Zr", "2b", 0.5, 0, 0.3425], ["Zr", "4e", 0.5, 0.2057, 0.9554], ["Pd", "2b", 0.5, 0, 0.7342], ["Pt", "4d", 0, 0.1687, 0.2532], ["Al", "4d", 0, 0.1287, 0.6229]], "relaxed_in": "r²SCAN", "starting_structure": "a calculated one from the Open Quantum Materials Database", "slab": {"atoms": 45, "thickness_A": 12.7, "surface_cell": {"a": 8.08, "b": 8.08, "gamma": 78.3}}}, "values": {"mean_surface_energy_J_per_m2": 1.63, "work_function_eV": [4.17, 4.25], "mean_tensile_surface_stress_averaged_over_directions_N_per_m": 1.7, "outer_atoms_move_out_from_slab_middle_A": [{"Pt": -0.19}, {"Al": -0.04, "Pd": -0.2}]}, "ground_state": {"method": "r²SCAN", "program": "dft", "energy_above_hull_meV_per_atom": 9, "magnetic_order": "none"}, "notes_on_the_results": {"notes": ["The cut breaks 9.4 Zr–Al (3.00 to 3.15 Å), 9.4 Zr–Pt (2.80 to 2.85 Å), 4.7 Mg–Zr (3.06 to 3.16 Å), 4.7 Zr–Zr (3.59 Å), 3.1 Pd–Al (2.54 Å), 1.6 Mg–Al (3.17 Å), 1.6 Mg–Pd (2.63 Å), 1.6 Mg–Pt (2.80 Å), 1.6 Pt–Al (2.71 Å) and 1.6 Zr–Pd (3.03 Å) bonds per nm², for the two new faces together."]}, "run_times": {"this_property": ["The learned potential PET-OMat, first guess at the structure, which DFT may not use (9 atoms): 10 s on 4 vCPUs (AMD EPYC).", "The learned potential PET-OMat, screening and relaxations of candidate slabs, 3 runs (at most 112 atoms): from 36 s (1 face) to 3.6 min (12 faces) on 16 vCPUs (AMD EPYC), summing to 4.9 min.", "r²SCAN relaxation in a fixed cell, 5 runs (cell with vacuum): from 25 s (18 atoms, 55 k-points, 6 steps) to 94 s (45 atoms, 25 k-points, 6 steps) on 16 vCPUs, summing to 4.0 min.", "r²SCAN single point, 9 runs: from 21 s (18 atoms, 128 k-points, cell with vacuum) to 4.3 min (45 atoms, 49 k-points, cell with vacuum) on 16 vCPUs, summing to 8.5 min.", "Together these used 4.6 vCPU-hours.", "These runs were for 5 cuts of its faces together."]}}